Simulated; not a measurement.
{"formula": "V2O3F3", "space_group": "P1", "property": "band gap", "method": {"name": "HSE06, without phonons or spin–orbit coupling", "program": "dft", "known_error": "In our tests on seven magnetic oxides of Ti or V, HSE06's gap was 0.9 to 2.2 eV wider than the measured one."}, "notes": ["Whether the gap is direct is judged in the zone of the magnetic cell, which is twice as large as the crystal's primitive cell and folds its bands.", "Excitations within a partly filled d shell can absorb light far below this gap.", "The remaining notes are on the crystal's structure and ground state.", "r²SCAN+U can choose the wrong magnetic order, or give one to a crystal that really has none.", "A U can give moments to a compound with one d electron that really has none, as it does the metal SrVO₃, and VO₂, whose ions really pair."], "caution": "The crystal's structure or ground state is in some doubt; see the notes after the results.", "values": {"band_gap_eV": 2.62, "gap_type": "indirect, but nearly direct", "least_direct_gap_eV": 2.64, "sizes_of_the_largest_moments_within_atomic_spheres_μB": {"V": 0.77, "O": 0.13}}, "structure": {"cell": {"a": 5.112, "b": 5.151, "c": 12.957, "alpha": 89.4, "beta": 89.26, "gamma": 60.25}, "sites": [["V", "1a", 0, 0, 0], ["V", "1a", 0.0303, 0.0216, 0.4881], ["V", "1a", 0.3292, 0.3132, 0.8236], ["V", "1a", 0.3659, 0.3732, 0.3281], ["V", "1a", 0.6517, 0.6842, 0.1527], ["V", "1a", 0.691, 0.619, 0.6607], ["O", "1a", 0.0478, 0.4267, 0.7404], ["O", "1a", 0.1102, 0.2222, 0.4104], ["O", "1a", 0.2647, 0.6493, 0.4095], ["O", "1a", 0.2671, 0.1059, 0.9051], ["O", "1a", 0.3722, 0.764, 0.0749], ["O", "1a", 0.4738, 0.5864, 0.7466], ["O", "1a", 0.5882, 0.4183, 0.2446], ["O", "1a", 0.7791, 0.3351, 0.5827], ["O", "1a", 0.7978, 0.9146, 0.0782], ["F", "1a", 0.021, 0.5672, 0.2464], ["F", "1a", 0.1126, 0.6734, 0.9042], ["F", "1a", 0.3676, 0.9195, 0.5803], ["F", "1a", 0.4407, -0.0047, 0.2493], ["F", "1a", 0.6201, 0.0132, 0.7441], ["F", "1a", 0.6764, 0.0777, 0.4111], ["F", "1a", 0.6854, 0.2639, 0.909], ["F", "1a", 0.9323, 0.7659, 0.578], ["F", "1a", 0.9535, 0.341, 0.0757]], "relaxed_in": "r²SCAN+U (U = 1 eV on V)", "starting_structure": "a calculated one from the Materials Project"}, "ground_state": {"method": "r²SCAN+U", "program": "dft", "energy_above_hull_meV_per_atom": 16, "band_gap_eV": 1.19, "magnetic_order": "antiferromagnetic"}, "notes_on_the_results": {"notes": ["The remaining notes are on the crystal's structure and ground state.", "Another structure of this formula, one built by analogy in space group P-1, is large and not calculated here, and lies about 10 meV per atom below the crystal by learned potentials' estimate. The estimate rests on a structure that a learned potential relaxed, and DFT didn't."]}, "run_times": {"this_property": ["HSE06 single point with band energies (48 atoms, 16 k-points, bands at 4 k-points, spin-polarised): 86 s on 32 vCPUs (AMD EPYC)."]}}